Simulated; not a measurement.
{"formula": "CaI2", "space_group": "P-3m1", "property": "relaxed structure and ground state", "method": {"name": "revPBE+D3", "program": "dft", "in_general": "The crystal is relaxed with density functional theory in a plane-wave PAW code, using revPBE+D3, with spin. That is revPBE, a GGA functional, with the D3(BJ) correction for dispersion forces. DFT starts from a learned potential's guess (PET-MAD or PET-OMat) where that lies near the starting structure, and from the starting structure too where the guess goes far. A few collinear magnetic orders are tried wherever a moment survives, and the relaxation keeps the starting symmetry unless such an order lowers it. All this is at 0 K, for perfectly ordered crystals, without zero-point energy, spin–orbit coupling or a Hubbard U.", "caveats": ["Spin–orbit coupling, which is left out, may narrow this gap. In our tests on 207 iodides, pooled over methods from PBE and r²SCAN to hybrids and G₀W₀, it took 0.2 eV off the gap in the median, and up to 0.5."]}, "structure": {"cell": {"a": 4.417, "c": 6.856}, "sites": [["Ca", "1a", 0, 0, 0], ["I", "2d", "1/3", "2/3", 0.2614]], "relaxed_in": "revPBE+D3", "starting_structure": "a calculated one from the Materials Project", "before_relaxation": {"space_group": "P-3m1", "cell": {"a": 4.529, "c": 7.21}, "sites": [["Ca", "1a", 0, 0, 0], ["I", "2d", "1/3", "2/3", 0.2443]]}}, "values": {"volume_Å3_per_atom": 38.6, "density_g_per_cm3": 4.21, "formation_energy_eV_per_atom": -1.665, "band_gap_eV": 3.45, "least_direct_gap_eV": 4.25, "magnetic_order": "none"}, "measured": ["Measured at an unlisted temperature: a = 4.480 Å and c = 6.960 Å (Wyckoff, Crystal Structures, volume 1, 1963; COD 9009097). The relaxed volume is 4.2% smaller. Only the cell is compared, since that entry's coordinates are uncertain."], "notes_on_the_results": {"notes": ["Relaxed CaI₂: space group P-3m1, 3 atoms in the primitive cell, 38.60 Å³ per atom, 4.21 g/cm³", "Neighbours: Ca has 6 I at 3.12 Å [CaI₆ octahedron]. I has 3 Ca at 3.12 Å.", "The strongest bonds, judged by their lengths, form layers, and the shortest contact between those is I–I at 4.15 Å.", "Formation energy: −1.665 eV per atom, from fcc Ca (space group Fm-3m) and solid I₂ (space group Cmce).", "Magnetism: no moments survive from a start with parallel spins.", "Band gap (revPBE+D3): 3.45 eV, indirect, from Γ to M. The least direct gap is 4.25 eV, at a point near k = (0, 0.36, 0.25). Spin–orbit coupling, which is left out, may narrow this gap. In our tests on 207 iodides, pooled over methods from PBE and r²SCAN to hybrids and G₀W₀, it took 0.2 eV off the gap in the median, and up to 0.5. Here k is in the reciprocal axes of the conventional cell."]}, "run_times": {"this_calculation": ["revPBE+D3 single point (3 atoms, 100 k-points, spin-polarised): 2 s on 4 vCPUs (AMD EPYC).", "revPBE+D3 relaxation, 2 runs (3 atoms): 7 s (100 k-points, 8 steps) and 10 s (450 k-points, 5 steps) on 4 vCPUs (AMD EPYC).", "revPBE+D3 single point with band energies, 3 runs (3 atoms, 100 k-points): from 2 s (bands at 69 k-points) to 3 s (bands at 34 k-points) on 4 vCPUs, summing to 7 s.", "s-dftd3, D3 dispersion energies at several volumes (3 atoms): 1 s on 4 vCPUs (AMD EPYC).", "Together these used 1.8 vCPU-minutes."]}}